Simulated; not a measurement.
{"formula": "Ta2Ni3Se8", "space_group": "Pbam", "property": "refractive index and optical absorption", "method": {"name": "r²SCAN by independent particles, moved to HSE06's gap, without excitons, local fields, phonons or spin–orbit coupling", "program": "dft", "known_error": "In our tests on 54 crystals with direct gaps over 1.2 eV, it missed the refractive index measured below the gap by 3% on average, while Abbe numbers were about a quarter too high, and absorption near the edge was often only half the measured."}, "notes": ["The onsets share the error of HSE06's gap. In our tests on eight compounds of Cr, Fe, Co or Ni without moments, HSE06's gap was always wider than the measured one, by 0.5 to 2.3 eV, about as much as it lay above plain r²SCAN's."], "values": {"refractive_index_at_long_wavelengths": 3.71, "electronic_permittivity": 13.7, "refractive_index_at_589_nm": 3.7, "refractive_index_at_589_nm_by_polarisation": {"along a": 3.71, "along b": 3.29, "along c": 4.08}, "birefringence_at_long_wavelengths": 0.157, "birefringence_at_589_nm": 0.789, "abbe_number": null, "onset_of_direct_absorption_at_1_per_μm_eV": 1.19, "onset_above_band_gap_eV": 0.34, "onset_of_direct_absorption_at_10_per_μm_eV": 1.42, "direct_absorption_at_589_nm_per_μm": 38, "efficiency_of_an_ideal_solar_cell_0.5_μm_thick_by_direct_absorption_percent": 21.0}, "structure": {"cell": {"a": 10.811, "b": 14.972, "c": 3.47}, "sites": [["Ni", "2a", 0, 0, 0], ["Ni", "4g", 0.1502, 0.2718, 0], ["Ta", "4h", 0.19, 0.8743, 0.5], ["Se", "4g", 0.0145, 0.8445, 0], ["Se", "4g", 0.2145, 0.0013, 0], ["Se", "4h", 0.075, 0.3638, 0.5], ["Se", "4h", 0.2308, 0.7081, 0.5]], "relaxed_in": "r²SCAN", "starting_structure": "a calculated one from the Materials Project"}, "ground_state": {"method": "r²SCAN", "program": "dft", "energy_above_hull_meV_per_atom": 0, "magnetic_order": "none"}, "notes_on_the_results": {"notes": ["Every transition is moved up by 0.49 eV, which makes the least direct gap 1.07 eV, as in HSE06. The band gap in HSE06 is 0.85 eV, and without phonons nothing is absorbed between the two.", "The transition across r²SCAN's least direct gap, at Γ, is forbidden or nearly so: its Kane energy 2|p|²/m is under 0.01 eV. The first transition at that point whose mean Kane energy is 1 eV or more lies 2.07 eV higher.", "The polarisations' onsets lie close together: their spread, from where one reaches 1 per μm to where all do, is 0.06 eV.", "Up to 8 eV, the mean ε₂, smoothed, has peaks of 13 at 1.6 eV and 8.1 at 5.0 eV.", "Light of 589 nm lies above the direct gap, so the index there is the real part of a complex one, which we haven't tested and which can change fast with the wavelength. The mean index doesn't rise from 656 nm to 486, where it is 4.05 and 3.50, so it has no Abbe number.", "Sunlight (AM1.5G) offers 52.4 mA/cm² above the band gap of 0.85 eV, of which a film 500 nm thick on a mirror, with no reflection at its front, absorbs 41.1 by direct transitions. With only the radiative loss of a perfect absorber with that gap, a film's efficiency would be 21.0%.", "The remaining notes are on the crystal's structure and ground state.", "At its size, the gap in r²SCAN is typically 20 to 40% too narrow, by our tests, and can be under half the real one."]}, "run_times": {"this_property": ["HSE06 single point with band energies (26 atoms, 32 k-points, bands at 9 k-points): 79 s on 32 vCPUs (AMD EPYC).", "HSE06 single point (26 atoms, 32 k-points): 6.5 min on 32 vCPUs (AMD EPYC).", "r²SCAN single point with independent-particle optics, 2 runs (26 atoms, 60 k-points): 41 s (1 k-point for the optics, 87 empty bands) and 21 min (156 empty bands) on 16 vCPUs (AMD EPYC).", "Together these used 9.9 vCPU-hours."]}}